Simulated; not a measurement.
{"formula": "EuCoF6", "space_group": "P-1", "property": "band gap", "method": {"name": "HSE06, without phonons or spin–orbit coupling", "program": "dft", "known_error": "In our tests on 44 magnetic insulators of 3d metals, HSE06 missed the measured gap, mostly an edge of absorption, by 0.7 eV on average, and was usually too wide."}, "notes": ["Those differ slightly, which adds to the error of any difference between the runs, and can by itself fail a check.", "Whether the gap is direct is judged in the zone of the magnetic cell, which is twice as large as the crystal's primitive cell and folds its bands.", "Excitations within a partly filled d shell can absorb light far below this gap.", "HSE06 with spin–orbit coupling isn't set up here for magnets.", "Spin–orbit coupling, which is left out, splits a partly filled f shell, and may change this gap markedly.", "The remaining notes are on the crystal's structure and ground state.", "r²SCAN puts Eu's filled 4f levels too high, which narrows the gap of a compound of divalent Eu or closes it, and its volume can be 5% too small. It also binds trivalent Eu too weakly, by about 0.6 eV for each Eu atom beyond its usual error, in our test against measurement.", "r²SCAN+U can choose the wrong magnetic order, or give one to a crystal that really has none.", "With a U, an order of the d orbitals can distort a crystal far more than it really does."], "caution": "The crystal's structure or ground state is in some doubt; see the notes after the results.", "structure": {"cell": {"a": 5.251, "b": 5.308, "c": 5.697, "alpha": 63.98, "beta": 63.13, "gamma": 61.27}, "sites": [["Eu", "1a", 0, 0, 0], ["Co", "1h", 0.5, 0.5, 0.5], ["F", "2i", 0.1492, 0.4009, 0.7288], ["F", "2i", 0.2787, 0.8516, 0.2696], ["F", "2i", 0.4037, 0.7295, 0.7345]], "relaxed_in": "r²SCAN+U (U = 2.3 eV on Co)", "starting_structure": "a calculated one from the Alexandria database"}, "values": {"band_gap_eV": 4.19, "gap_type": "indirect", "least_direct_gap_eV": 4.27, "band_gap_with_spin_orbit_eV": null, "sizes_of_the_largest_moments_within_atomic_spheres_μB": {"Eu": 5.85, "Co": 3.22, "F": 0.12}}, "ground_state": {"method": "r²SCAN+U", "program": "dft", "energy_above_hull_meV_per_atom": 67, "band_gap_eV": 0.85, "magnetic_order": "antiferromagnetic", "kind_of_order_is_decided_in_this_method": null}, "notes_on_the_results": {"notes": ["The remaining notes are on the crystal's structure and ground state.", "The crystal's relaxation began in space group R-3 with 8 atoms in the primitive cell, and didn't keep that symmetry.", "Its Eu has a moment of about 6 μB, which marks it as trivalent, or nearly so. The real trivalent ion has no moment in its ground state, since its orbital moment, which is left out here, cancels its spin. r²SCAN+U also puts its one empty majority-spin 4f level at or just above the Fermi level, which closes any real gap or makes it far too narrow."]}, "run_times": {"this_property": ["HSE06 single point with band energies (16 atoms, 36 k-points, bands at 6 k-points, spin-polarised): 2.8 min on 16 vCPUs (Intel Xeon).", "PBEsol+U single point (16 atoms, 12 k-points, spin-polarised): 9 s on 4 vCPUs (Intel Xeon).", "PBEsol+U single point (16 atoms, 12 k-points, spin-polarised): 11 s on 16 vCPUs (Intel Xeon).", "PBEsol+U search for the lowest filling of the orbitals (16 atoms, 12 k-points, spin-polarised, light settings): 4.2 min on 4 vCPUs (Intel Xeon).", "HSE06 single point with band energies (16 atoms, 36 k-points, bands at 6 k-points, spin-polarised): 33 min on 16 vCPUs (Intel Xeon).", "Together these used 9.8 vCPU-hours."]}}